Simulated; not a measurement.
{"formula": "LiF", "space_group": "Fm-3m", "property": "sound speeds, the Debye temperature, and rough estimates of the thermal conductivity", "method": {"name": "Christoffel's equation for sound, starting from the crystal as relaxed in LDA", "program": "dft", "run_in": "LDA", "by_quantity": ["Debye temperature, longitudinal speed of sound, transverse speed of sound: LDA, from the elastic constants"], "in_general": "The elastic constants, from strained cells in the ground state's own method, give the speeds and the Debye temperature. Cahill's model gives the conductivity of a glass, and Slack's formula a rough one for the crystal, with no scattering calculated and the anharmonicity guessed from Poisson's ratio. In our test on 51 measured crystals, with r²SCAN's elastic constants, Slack's was typically off by a factor of 2.6, either way. The ground state's own program gives the stresses. Our own scripts fit the elastic constants to them, and apply the published formulas."}, "values": {"longitudinal_sound_speed_of_a_polycrystal_in_km/s": 7.68, "shear_sound_speed_of_a_polycrystal_in_km/s": 4.65, "Debye_mean_of_the_sound_speeds_in_km/s": 5.13, "highest_sound_speed_in_any_direction_in_km/s": 7.87, "lowest_sound_speed_in_any_direction_in_km/s": 4.32, "acoustic_impedance_of_a_polycrystal_in_MRayl": 22.1, "Debye_temperature_from_the_elastic_constants_in_K": 781, "least_lattice_thermal_conductivity_at_300_K_by_Cahill's_model_in_W/(m_K)": 1.75, "lattice_thermal_conductivity_at_300_K_by_Slack's_formula_in_W/(m_K)": 47.2}, "structure": {"cell": {"a": 3.909}, "sites": [["Li", "4a", 0, 0, 0], ["F", "4b", 0.5, 0.5, 0.5]], "relaxed_in": "LDA", "starting_structure": "a measured one from the Crystallography Open Database"}, "notes_on_the_results": {"notes": ["Sound, from the elastic constants by the DFT code's LDA: in a polycrystal 7.68 km/s lengthwise and 4.65 in shear, from a bulk modulus of 86.9 GPa, a shear modulus of 62.3 GPa and a density of 2.88 g/cm³. Its acoustic impedance is 22.1 MRayl.", "The three waves' speeds in km/s are 7.42, 4.88 and 4.88 along a. Over all directions they range from 4.32 to 7.87.", "Debye temperature: 781 K, from a mean speed of 5.13 km/s, which is over the single crystal's directions and weights the slowest waves most.", "Cahill's model gives 1.75 W/(m K) at 300 K for the conductivity that its lattice would have as a glass, which is roughly the least that it could have.", "Slack's formula gives 47 W/(m K) at 300 K, for 2 atoms in the primitive cell and a Grüneisen parameter of 1.33, which is only guessed from Poisson's ratio, 0.21. No scattering of phonons was calculated."]}, "run_times": {"this_calculation": ["LDA relaxation in a fixed cell for the elastic constants, 2 runs (2 atoms, 11×11×11 k-mesh, 1 step): 1 to 2 s each on 4 vCPUs (Intel Xeon)."]}}